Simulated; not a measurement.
{"step": "Rh(CH2CHCH)* → Rh* + CH2CHCH*", "face": "MnP-type RhSi(011)", "about": "Part of a network of reactions for the thermal atomic layer deposition of RhSi on itself. The slab was cut from the crystal at rev-vdW-DF2's lattice (a = 5.570, b = 3.107, c = 6.393 Å), and is 7.0 Å thick, with its lowest 50% of atoms held and Si outermost. In rev-vdW-DF2 it had the lowest surface energy of 38 endings of 9 low-index faces that aren't polar, each in its smallest cell, at chemical potentials midway between those of the film's equilibria with its two neighbouring solids. In rev-vdW-DF2's tests of this slab with Cl, CO and an adatom, a finer k-mesh than the energies' moved an energy of adsorption by up to 0.02 eV (1.2%), and more held layers by 0.05 eV (3.8%), where the percentages are of those energies' mean size. The film is taken to be this form of the crystal, though it may grow in another, or be amorphous.", "method": "Plane-wave PAW DFT in our DFT code. rev-vdW-DF2 made the structures and vibrations, from starts that learned potentials proposed, and r²SCAN+rVV10, optB88-vdW and RPBE are single points on those structures. optB88-vdW is close kin to rev-vdW-DF2, so their agreement shows little, and RPBE has no dispersion, so it binds large fragments too weakly. A star marks what is adsorbed. Each fragment is alone in its cell on a clean face, where a film that grows is crowded and rough. Energies are electronic, with no zero-point energy unless they say so. The slab is Rh48Si48, with its lowest 48 atoms held, in a cell of 1.58 nm² by 25 Å, with a dipole correction. Its k-mesh is 2×2 shifted for structures and 2×2 shifted for energies, which are extrapolated from a Gaussian smearing of 0.2 eV. Each energy had a search for lower electronic states. rev-vdW-DF2's also tested for a magnet, and the other methods have spin only where it found one. Wavenumbers are with the slab held still, so by the reduced mass the stretch of a bond to one of its atoms is too low, by up to about half where that atom is much the lighter. Reactants and products are each at their lowest found, and apart, from runs that aren't among those timed here. Atoms count as bonded within 1.22 times the sum of their covalent radii plus 0.1 Å, and hollows of different stacking aren't told apart.", "search": "The learned potential PET-MAD began 32 scans, and refined the lowest. Another learned potential climbed from 32 copies of the lowest tops. DFT tried 1 of the lowest paths, and a lower one may exist. Moves between sites and conformers are taken to be faster than the step. One calculator jumped between all these structures, which is the likely cause of any warning on its trajectory's energy.", "known_errors": ["Against 15 barriers of small molecules on Ru, Rh, Ir and NiAl, derived from measurements (three are those of functionals that match molecular beams, one of them RPBE), the mean absolute error was 0.41 eV (46% of the mean size) in rev-vdW-DF2, 0.50 (55%) in r²SCAN+rVV10, 0.35 (39%) in optB88-vdW and 0.16 (18%) in RPBE. On average rev-vdW-DF2 put the 7 from the gas 0.56 eV (77%) too low, the 5 splittings on the surface 0.29 eV (31%) too low and the 3 recombinations 0.28 eV (22%) too high. In rev-vdW-DF2, 29 differences between them of over 0.2 eV (0.87 on average) were 58% off, and 86% had the right sign. So rev-vdW-DF2 missed our pass mark (0.2 eV and 25%, with differences under 50% off and 85% right in sign). RPBE met it. Trends between faces are barely tested. No measured case had a halogen, a precursor or a large ligand, or was on Mo or a silicide.", "In all 26 whole reactions that were checked against tabulated enthalpies (of metal halides, carbonyls and RuO₄), all four methods put the way from the gaseous precursor to the film too far uphill, by a mean 1.6 to 1.9 eV a molecule (47% to 57% of the mean size). Their spread doesn't show this error, and how it's shared among the steps is unknown.", "A random 162 steps were searched again on PET-MAD alone, about three times as hard and from another seed. In rev-vdW-DF2 its top was over 0.1 eV lower (about 14% of a typical barrier) in 24, and that much higher in 11. Only 10 of the lower ones were converged saddles that lead to the products, and those were at most 0.5 eV lower.", "As a test of the program alone, VASP made r²SCAN+rVV10 single points on the same structures for 1099 steps of smaller fragments without spin. Its barriers differed from our DFT code's by a mean 0.004 eV (0.6% of their mean size), and by at most 0.03."], "outcome": "The top is a saddle that was converged on DFT's forces, with a negative curvature along its mode. DFT relaxations from its two sides gave the structures before and after it. Those could stop at 0.05 eV/Å, so either may be a shelf and no true minimum. It's the highest point of a path of several stages, not all of which DFT followed.", "top_above_the_reactants_eV": {"rev-vdW-DF2": 0.44, "r²SCAN+rVV10": 0.46, "optB88-vdW": 0.31, "RPBE": 0.31, "range": "0.15 eV, 39% of their mean size (0.15 eV without RPBE)"}, "reaction_energy_eV": {"rev-vdW-DF2": 0.28, "r²SCAN+rVV10": 0.3, "optB88-vdW": 0.21, "RPBE": 0.17, "range": "0.13 eV, 54% of their mean size (0.09 eV without RPBE)", "signs": "agree"}, "rates": {"about": "By transition-state theory, at kT/h over the highest in free energy of the top and the two sides, with no tunnelling, diffusion or count of equivalent paths. Where two fragments meet, a constant is per site, and is to be multiplied by both coverages. The adsorbate's atoms vibrate harmonically on a rigid slab, with imaginary modes and those under 50 cm⁻¹ raised to that, which understates the entropy of what is loosely bound.", "°C": [200, 300, 400], "forward": {"rev-vdW-DF2_zero_point_change_to_the_top_eV": -0.03, "rev-vdW-DF2_prefactor_over_the_top_at_300_°C_per_s": "5.9e+12", "log10_rate_constant_per_s": {"rev-vdW-DF2": [8.3, 9.1, 9.7], "r²SCAN+rVV10": [8.1, 9.0, 9.5], "optB88-vdW": [9.7, 10.3, 10.7], "RPBE": [9.8, 10.3, 10.7], "range": [1.7, 1.3, 1.2], "range_without_RPBE": [1.6, 1.3, 1.2]}}, "backward": {"rev-vdW-DF2_zero_point_change_to_the_top_eV": -0.03, "rev-vdW-DF2_prefactor_over_the_top_at_300_°C_per_s": "5.0e+12", "log10_rate_constant_per_s": {"rev-vdW-DF2": [11.2, 11.5, 11.7], "r²SCAN+rVV10": [11.2, 11.5, 11.7], "optB88-vdW": [11.9, 12.1, 12.2], "RPBE": [11.5, 11.7, 11.9], "range": [0.7, 0.6, 0.5], "range_without_RPBE": [0.7, 0.6, 0.5]}}}, "in_rev-vdW-DF2": {"apart": {"Rh(CH2CHCH)*": "Rh to 4 Rh and 2 Si; C to 1 Rh and 1 Si", "Rh*": "Rh to 4 Rh and 2 Si", "CH2CHCH*": "C to 1 Rh and 1 Si; C to 1 Si"}, "along_the_path": {"before": {"eV_against_the_top_on_the_structures_mesh": -0.23, "parting_Rh1–C4_Å": 2.21, "bonded": "Rh to 4 Rh and 2 Si; C to 1 Rh and 1 Si; C to 1 Si"}, "top": {"eV_against_the_top_on_the_structures_mesh": 0.0, "parting_Rh1–C4_Å": 3.02, "bonded": "Rh to 4 Rh and 2 Si; C to 1 Si (×2)"}, "after": {"eV_against_the_top_on_the_structures_mesh": -0.09, "parting_Rh1–C4_Å": 3.91, "bonded": "Rh to 4 Rh and 2 Si; C to 1 Si (×2)"}}, "at_the_top": {"bonds_to_the_slab_Å": {"Rh1–Si(s)": [2.25, 2.36], "Rh1–Rh(s)": [2.7, 2.75, 2.9, 2.92], "C2–Si(s)": [1.89], "C6–Si(s)": [1.95]}, "own_bonds_Å": {"C2–H3": 1.1, "C2–C4": 1.38, "C4–H5": 1.1, "C4–C6": 1.5, "C6–H7": 1.1, "C6–H8": 1.1}, "bader_charge_e": -1.78, "bader_charges_e": {"Rh1": -0.54, "C2": -0.71, "H3": 0.04, "C4": -0.05, "H5": 0.02, "C6": -0.59, "H7": 0.04, "H8": 0.02}, "work_function_eV": {"clean": 4.84, "with_it": 4.57}, "d_band_centre_of_the_bonded_atoms_when_clean_eV": -2.06, "largest_move_of_a_slab_atom_Å": 0.3, "wavenumbers_cm-1": "68i 116 143 150 178 185 333 410 468 581 696 716 895 933 1050 1082 1182 1295 1398 1446 2940 2955 3002 3005", "structure_Å": "Rh1 0.00 0.00 0.87; C2 0.29 -3.22 1.74; H3 -0.75 -3.12 2.08; C4 1.18 -2.36 2.34; H5 0.78 -1.65 3.08; C6 2.66 -2.27 2.12; H7 3.16 -3.24 2.29; H8 3.12 -1.52 2.78; Si(s) 0.10 0.05 -1.49; Rh(s) 0.25 2.38 -0.77; Rh(s) 0.78 -2.16 -0.92; Rh(s) -1.89 -1.21 -0.63; Rh(s) 2.34 0.42 -0.51; Si(s) -1.78 1.24 0.28; Si(s) 0.54 -4.35 0.25; Si(s) 2.96 -1.82 0.25"}}, "run_times": ["a search for a fragment's poses with the learned potential PET-MAD (104 atoms): 619 s on 16 vCPUs (AMD EPYC).", "a search for a step's saddles with the learned potential PET-MAD (104 atoms): 990 s on 16 vCPUs (AMD EPYC).", "rev-vdW-DF2 search for a saddle and its ends in our DFT code, with the learned potential PET-MAD choosing the steps, 2 runs (104 atoms): 289 to 826 s each on 16 vCPUs (AMD EPYC).", "rev-vdW-DF2 relaxation of a slab in our DFT code (96 atoms): 34 s on 16 vCPUs (AMD EPYC).", "rev-vdW-DF2 single point on a slab in our DFT code, with a search for lower electronic states, 3 runs (96 to 104 atoms): 30 to 358 s each on 16 vCPUs (AMD EPYC).", "r²SCAN+rVV10 single point on a slab in our DFT code, with a search for lower electronic states, 2 runs (96 to 104 atoms): 138 to 151 s each on 16 vCPUs (AMD EPYC).", "optB88-vdW single point on a slab in our DFT code, with a search for lower electronic states, 2 runs (96 to 104 atoms): 26 to 53 s each on 16 vCPUs (AMD EPYC).", "RPBE single point on a slab in our DFT code, with a search for lower electronic states, 2 runs (96 to 104 atoms): 19 to 29 s each on 16 vCPUs (AMD EPYC).", "searches for saddles and their ends with a learned potential, and not DFT (104 atoms): 28 s on one shared H100.", "rev-vdW-DF2 force constants of an adsorbate by finite differences in our DFT code, 2 runs (104 atoms): 481 s each on 16 vCPUs (AMD EPYC)."]}